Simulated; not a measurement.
{"conductor": "Mo (bcc)", "boundary": "Σ5 (210)[001] symmetric tilt boundary", "disorientation_deg": 36.9, "guest": "F", "series": ["The resistance that guests add to the Σ5 (210)[001] symmetric tilt boundary of Mo (bcc)", "The resistance that F adds to conductors' grain boundaries"], "method": "Landauer transmission at zero bias between two semi-infinite perfect crystals, from plane-wave PAW DFT in our DFT code, in r²SCAN, PBEsol and LAK (the meta-GGA of Lebeda, Aschebrock and Kümmel), all on one structure. The junction's potential comes from a slab of 277 atoms, with about 15 Å or more of each crystal, k-points that span 38 Å or more, a Gaussian smearing of 0.1 eV and no search for lower electronic states. Each crystal's potential comes from a bulk run of its own. The plane waves fade out smoothly around 570 eV in r²SCAN, 510 eV in PBEsol and 570 eV in LAK. The conductance per area, G, is averaged over the electrons' energies at 300 K, with the atoms at rest, and is summed over 345 inequivalent k-points in r²SCAN, which the program refined. With G₁ and G₂ the perfect crystals' ballistic conductances, the specific resistance is 1/G − (1/G₁ + 1/G₂)/2, a formula that takes the arriving electrons' directions to be randomised. 1 fΩ m² is 10⁻¹⁵ Ω m². Those sizes and methods are of the cell with 1.13 guests per nm². The clean boundary has the same cutoffs, in its own repeat.", "structure_found_by": "The clean boundary is flat, ordered and at 0 K. 8,089 trials on interatomic potentials, ranked by the learned potential PET-MAD, proposed its forms. r²SCAN relaxed the best in a periodic bicrystal, whose boundaries are about 13 Å apart, and this is the lowest that ended soundly, or the simplest that ties with it. It was then set between two perfect crystals at r²SCAN's lattice, which were held at the offset of that bicrystal's grains, and r²SCAN relaxed the 19 Å between them again, in a slab with about 7 Å or more of each. At 1.13 guests per nm², a learned potential proposed the guest's sites, r²SCAN relaxed 9 of them, and the lowest sound one was taken. Every cell was relaxed as a bicrystal with guests at one of its two boundaries, whose grains could part and slide, and then between perfect crystals as the clean one was. The guests are an ordered array, and not a random one. The dilute guest had no moment over 0.1 μB, so no cell has spin.", "tests": "On 15 ordered grain boundaries in 11 conductors, 25 Å of each crystal in the slab changed the resistance by at most 0.5%. Relaxing a region about 10 Å thicker around each of those boundaries changed its resistance by at most 2%. As a second code, SIESTA with TBtrans repeated 200 of our smaller ordered boundaries in PBEsol, on the same structures and by the same formula. Of those, 95 had a guest, and 183 were drawn at random. It gave no result on 2 more. Our DFT code's whole resistance differed from SIESTA's by a median 1.3%, and by at most 20%. In seven null tests, in which the guest was the host's own atom in a shaken supercell, the resistance came within 1.5% of the clean boundary's, and our margin for a real change is twice that. Without the refined run, what the guests add in the main method moved by a median 0.2% of the clean boundary's resistance, and by at most 3%, in 51 cells of 19 cases. A null test at copper's coherent twin was then 3.6% off, so without that run the margin is 7% at a boundary that reflects under a tenth.", "lab_check": "We found no usable measurement of what a known amount of an impurity adds to a boundary's resistance. On elemental metals' clean boundaries this method missed its lab check, as in earlier studies, since real polycrystals resisted up to several times as much.", "the_dilute_site": {"about": "In r²SCAN, PBEsol and RPBE, on r²SCAN's structures, scaled to each method's lattice, at a fixed length and at 0 K. A negative energy favours the boundary over the guest's lowest site in the bulk. In 20 tests, twice the area moved such an energy by about 0.04 eV on average (3 to 6% of the mean size), and by 0.2 eV at most. The lab check above isn't of these energies.", "sort": "in place of Mo", "distance_from_the_boundary's_plane_A": 0.3, "segregation_energy_eV": {"r²SCAN": -2.69, "PBEsol": -2.51, "RPBE": -2.45}}, "by_coverage": [{"guests_per_nm2": 1.13, "guests'_spacing_along_their_rows_and_between_those_A": [7.0, 12.6], "doubts": ["Some of these results are doubtful; see the notes after them."], "results": {"r²SCAN": {"specific_resistance_fOhm_m2": 0.867, "conductance_per_fOhm_m2": 0.5911, "perfect_crystal's_ballistic_conductance_per_fOhm_m2": 1.21, "percent_of_channels_reflected": 51.2, "program's_estimate_of_the_k_sum's_error_in_the_conductance_percent": 0.9}, "PBEsol": {"specific_resistance_fOhm_m2": 0.827, "conductance_per_fOhm_m2": 0.6151, "perfect_crystal's_ballistic_conductance_per_fOhm_m2": 1.25, "percent_of_channels_reflected": 50.9, "program's_estimate_of_the_k_sum's_error_in_the_conductance_percent": 0.8}, "LAK": {"specific_resistance_fOhm_m2": 0.919, "conductance_per_fOhm_m2": 0.5629, "perfect_crystal's_ballistic_conductance_per_fOhm_m2": 1.17, "percent_of_channels_reflected": 51.8, "program's_estimate_of_the_k_sum's_error_in_the_conductance_percent": 0.9}}, "clean_boundary's_specific_resistance_fOhm_m2": {"r²SCAN": 0.946, "PBEsol": 0.908, "LAK": 0.991}, "added_resistance_fOhm_m2": {"r²SCAN": -0.079, "PBEsol": -0.081, "LAK": -0.072}, "added_as_percent_of_the_clean": {"r²SCAN": -8, "PBEsol": -9, "LAK": -7}, "agreement": "All 3 methods with a value have it lower the resistance, by 7% to 9%.", "in_r²SCAN": {"guest's_neighbours_within_1.25_times_its_shortest_bonds_A": {"Mo": [2.22, 2.23, 2.28, 2.3, 2.74]}, "widening_over_the_clean_boundary_A": -0.06, "grains'_slide_from_the_start_A": 0.21, "largest_change_in_a_distance_under_3.5_A_from_the_start_A": 0.11, "guest's_Bader_charge_e": -0.82}, "notes_on_the_results": {"doubts": ["In r²SCAN and PBEsol and LAK this cell or the clean one lacks the second, refined self-consistent run, so their difference is less sure."]}}], "the_boundary": {"about": "In r²SCAN, for the clean boundary in the periodic bicrystal. A bond joins atoms within 3.8 Å. An atom is disturbed if its neighbours lie, as a root mean square, over a tenth of the shortest bond from their places in either grain.", "lattice_constants_A": [3.151, 3.151, 3.151], "energy_J_m2": 2.16, "excess_volume_A3_per_A2": 0.24, "repeat's_area_A2": 88.8, "the_boundary's_plane_is": "no mirror or glide plane", "disturbed_atoms_per_nm2": 34.9, "net_bonds_missing_per_nm2": 2.3, "shortest_distances_A": {"bicrystal": {"Mo–Mo": 2.51}, "bulk": {"Mo–Mo": 2.73}}}, "structure_at_1.13_guests_per_nm2": {"guest's_place_among_the_atoms_between_counted_from_0": 56, "repeat_in_the_plane_A": [[12.6031, 0.0, 0.0], [0.0, 7.0453, 0.0]], "lower_crystal": {"fills_the_heights_below_A": 3.377, "vectors_A": [[3.1508, 0.0, 0.0], [0.0, 7.0453, 0.0], [-1.5754, 2.1136, 0.7045]], "atoms_A": [["Mo", 2.387, 0.003, 6.547]]}, "atoms_between_A": [["Mo", 8.689, 5.641, 3.729], ["Mo", 11.84, 5.641, 3.725], ["Mo", 2.389, 5.642, 3.73], ["Mo", 5.538, 5.642, 3.731], ["Mo", 7.108, 0.711, 4.434], ["Mo", 10.259, 0.711, 4.434], ["Mo", 0.809, 0.712, 4.431], ["Mo", 3.96, 0.713, 4.436], ["Mo", 5.538, 2.824, 5.145], ["Mo", 8.687, 2.821, 5.138], ["Mo", 11.839, 2.824, 5.135], ["Mo", 2.389, 2.822, 5.139], ["Mo", 3.96, 4.942, 5.842], ["Mo", 7.107, 4.943, 5.845], ["Mo", 10.258, 4.942, 5.837], ["Mo", 0.809, 4.946, 5.845], ["Mo", 11.836, 0.009, 6.542], ["Mo", 2.391, 0.009, 6.555], ["Mo", 8.685, 0.009, 6.552], ["Mo", 5.536, 0.009, 6.56], ["Mo", 0.808, 2.116, 7.25], ["Mo", 10.259, 2.121, 7.251], ["Mo", 3.958, 2.122, 7.263], ["Mo", 7.108, 2.119, 7.256], ["Mo", 11.84, 4.233, 7.935], ["Mo", 2.388, 4.229, 7.939], ["Mo", 8.689, 4.232, 7.937], ["Mo", 5.536, 4.234, 7.962], ["Mo", 10.257, 6.36, 8.662], ["Mo", 0.814, 6.362, 8.676], ["Mo", 3.952, 6.357, 8.678], ["Mo", 7.097, 6.361, 8.676], ["Mo", 11.83, 1.399, 9.358], ["Mo", 2.38, 1.413, 9.37], ["Mo", 8.674, 1.395, 9.365], ["Mo", 5.521, 1.382, 9.386], ["Mo", 0.799, 3.543, 10.023], ["Mo", 10.26, 3.536, 10.022], ["Mo", 7.121, 3.532, 10.026], ["Mo", 3.944, 3.556, 10.052], ["Mo", 2.409, 5.669, 10.708], ["Mo", 11.857, 5.672, 10.717], ["Mo", 8.735, 5.664, 10.729], ["Mo", 5.614, 5.662, 10.816], ["Mo", 0.739, 0.718, 11.569], ["Mo", 3.951, 0.681, 11.558], ["Mo", 10.185, 0.659, 11.615], ["Mo", 7.08, 0.651, 11.634], ["Mo", 11.764, 2.821, 12.022], ["Mo", 8.641, 2.844, 12.023], ["Mo", 2.316, 2.838, 12.029], ["Mo", 5.496, 2.824, 12.018], ["Mo", 0.785, 5.151, 12.814], ["Mo", 10.58, 5.198, 12.976], ["Mo", 7.737, 5.185, 13.066], ["Mo", 4.946, 4.989, 13.251], ["F", 2.849, 5.921, 13.396], ["Mo", 0.565, 2.826, 14.101], ["Mo", 9.982, 2.814, 14.108], ["Mo", 6.843, 2.756, 14.116], ["Mo", 3.699, 2.658, 14.13], ["Mo", 11.567, 0.592, 14.452], ["Mo", 8.461, 0.588, 14.478], ["Mo", 2.095, 0.639, 14.53], ["Mo", 5.331, 0.621, 14.527], ["Mo", 0.316, 5.558, 15.364], ["Mo", 9.831, 5.569, 15.387], ["Mo", 6.7, 5.559, 15.401], ["Mo", 3.555, 5.514, 15.457], ["Mo", 11.483, 3.429, 16.116], ["Mo", 2.045, 3.434, 16.124], ["Mo", 8.334, 3.436, 16.121], ["Mo", 5.188, 3.435, 16.127], ["Mo", 0.459, 1.287, 16.731], ["Mo", 9.915, 1.296, 16.748], ["Mo", 6.765, 1.289, 16.759], ["Mo", 3.612, 1.28, 16.768], ["Mo", 11.485, 6.267, 17.457], ["Mo", 2.031, 6.257, 17.449], ["Mo", 5.179, 6.26, 17.458], ["Mo", 8.332, 6.267, 17.47], ["Mo", 0.449, 4.127, 18.189], ["Mo", 9.902, 4.129, 18.19], ["Mo", 6.753, 4.127, 18.197], ["Mo", 3.601, 4.122, 18.21], ["Mo", 11.481, 2.017, 18.881], ["Mo", 2.029, 2.012, 18.883], ["Mo", 8.334, 2.021, 18.884], ["Mo", 5.182, 2.012, 18.889], ["Mo", 0.45, 6.953, 19.573], ["Mo", 9.907, 6.955, 19.578], ["Mo", 3.6, 6.95, 19.584], ["Mo", 6.759, 6.955, 19.589], ["Mo", 5.181, 4.847, 20.291], ["Mo", 2.027, 4.844, 20.294], ["Mo", 11.481, 4.847, 20.29], ["Mo", 8.333, 4.845, 20.296], ["Mo", 6.751, 2.726, 20.997], ["Mo", 3.599, 2.719, 20.999], ["Mo", 0.448, 2.723, 20.993], ["Mo", 9.902, 2.724, 20.993], ["Mo", 8.332, 0.614, 21.701], ["Mo", 5.18, 0.615, 21.705], ["Mo", 2.027, 0.613, 21.703], ["Mo", 11.482, 0.614, 21.701], ["Mo", 9.903, 5.545, 22.405], ["Mo", 6.751, 5.544, 22.409], ["Mo", 3.6, 5.543, 22.406], ["Mo", 0.45, 5.545, 22.405]], "upper_crystal": {"fills_the_heights_above_A": 22.759, "vectors_A": [[-3.1508, 0.0, 0.0], [0.0, -7.0453, 0.0], [1.5754, -2.1136, 0.7045]], "atoms_A": [["Mo", 3.602, -0.092, 19.588]]}}, "run_times": ["r²SCAN relaxation between two leads, in our DFT code (189 atoms): 23 s on one H200.", "r²SCAN relaxation of a bicrystal and its third vector, in our DFT code, 2 runs (146 atoms): 263 to 707 s each on 32 vCPUs (Intel Xeon).", "r²SCAN relaxation between two leads, in our DFT code (189 atoms): 638 s on 32 vCPUs (AMD EPYC).", "r²SCAN transmission in our DFT code, 2 runs (277 atoms): 579 to 593 s each on one H100.", "PBEsol transmission in our DFT code, 2 runs (277 atoms): 503 to 515 s each on one H100.", "LAK transmission in our DFT code, 2 runs (277 atoms): 620 to 656 s each on one H100.", "transmission in our DFT code, with no result as it passed its time limit: 36,004 s on 32 vCPUs (Intel Xeon)."]}